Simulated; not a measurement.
{"formula": "La3YGe2", "space_group": "Immm", "property": "electric field gradients and quadrupole couplings", "method": {"name": "r²SCAN", "program": "dft", "known_error": "In our tests on 74 crystals, none a known magnet or with a U, 83 quadrupole couplings lay typically 10% from the measured ones, but small ones can be far off, and in four salts with nearly degenerate d orbitals Fe's Mössbauer splittings were mostly 1.6 to 3 times too large."}, "notes": ["The gradients are for atoms at rest. Vzz is the tensor's principal value of largest size. A coupling is the size of eQVzz/h, for the isotope's tabulated quadrupole moment Q (Stone, IAEA, INDC(NDS)-0833, 2021). A site's number counts its element's sites in the structure's order.", "The gradients are those of the magnetic state, whose order, uneven filling of the orbitals or slight distortion can give a site a gradient or an asymmetry that the structure's symmetry forbids. Where it makes a site's atoms differ, the largest is given. An NQR line leaves out the hyperfine field of that order, which would split it.", "The remaining notes are on the crystal's structure and ground state.", "r²SCAN can give a metal moments that are too large, or that the real one lacks, and can choose the wrong order."], "caution": "Some of these results are doubtful; see the notes after them.", "values": {"sites": {"La1": {"Vzz_1e21_V_per_m2": 18.8, "asymmetry": 0.65, "Vzz_axis": "along a", "isotope": "139La", "quadrupole_coupling_size_MHz": 93.9, "highest_NQR_line_MHz": 19.2}, "La2": {"Vzz_1e21_V_per_m2": 0.91, "asymmetry": 0.17, "Vzz_axis": "along c (towards a neighbouring Ge)", "isotope": "139La", "quadrupole_coupling_size_MHz": 4.51, "highest_NQR_line_MHz": 0.963}, "Y": {"Vzz_1e21_V_per_m2": 10.6, "asymmetry": 0.68}, "Ge": {"Vzz_1e21_V_per_m2": 3.24, "asymmetry": 0.9, "isotope": "73Ge", "quadrupole_coupling_size_MHz": 15.3, "highest_NQR_line_MHz": 2.38}}}, "structure": {"cell": {"a": 4.51, "b": 4.687, "c": 16.816}, "sites": [["La", "2a", 0, 0, 0], ["La", "4j", 0.5, 0, 0.1824], ["Y", "2c", 0.5, 0.5, 0], ["Ge", "4j", 0.5, 0, 0.3707]], "relaxed_in": "r²SCAN", "starting_structure": "a calculated one from the Alexandria database"}, "ground_state": {"method": "r²SCAN", "program": "dft", "energy_above_hull_meV_per_atom": 62, "magnetic_order": "antiferromagnetic"}, "notes_on_the_results": {"notes": ["At Y and Ge, a coarser mesh of k-points may change the gradient by up to a quarter, or by 0.04 × 10²¹ V/m² where it is small.", "Where the asymmetry is near 1, Vzz's sign and axis say little."]}, "run_times": {"this_property": ["r²SCAN single point with electric field gradients, 2 runs (12 atoms, spin-polarised): 61 s (256 k-points) and 2.0 min (528 k-points) on 16 vCPUs (AMD EPYC)."]}}